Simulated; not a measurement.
{"formula": "Hf2TcRu", "space_group": "Fm-3m", "property": "plasma frequency and Fermi velocity", "method": {"name": "r²SCAN", "program": "The DFT code and BoltzTraP2 26.3.1", "known_error": "In our tests on 28 metals, its plasma frequencies missed the measured ones by 13% in the median and were mostly too high, most of all in the magnets Fe and FeSn, at 1.7 and 2.6 times the measured."}, "notes": ["BoltzTraP2 interpolated the bands from 624 irreducible k-points. The sums over the Fermi surface are at 300 K, without spin–orbit coupling. The plasma frequency is Drude's, unscreened. All electrons are taken to have one mean free path λ, which isn't calculated. Correlations that make electrons heavier are left out."], "structure": {"cell": {"a": 6.473}, "sites": [["Hf", "8c", 0.25, 0.25, 0.25], ["Tc", "4a", 0, 0, 0], ["Ru", "4b", 0.5, 0.5, 0.5]], "relaxed_in": "r²SCAN", "starting_structure": "a calculated one from the Materials Project"}, "values": {"plasma_frequency_eV": 6.22, "rms_fermi_velocity_1e5_m_per_s": 7.21, "resistivity_times_mean_free_path_1e-16_ohm_m2": 9.96}, "ground_state": {"method": "r²SCAN", "program": "dft", "energy_above_hull_meV_per_atom": 0, "magnetic_order": "none"}, "notes_on_the_results": {"notes": ["On their own k-mesh, these sums have 0.48 states per eV and atom at the Fermi level."]}, "run_times": {"this_property": ["r²SCAN single point with band energies, 7 runs (4 atoms, 9×9×9 k-mesh): from 7 s (bands at 47 k-points) to 17 s (bands at 320 k-points) on 4 vCPUs (Intel Xeon), summing to 90 s.", "BoltzTraP2, band interpolation and Boltzmann transport, 4 runs (4 atoms, 3 bands): from 8 s (256 irreducible k-points) to 12 s (624 irreducible k-points) on 4 vCPUs (AMD EPYC), summing to 40 s.", "Together these used 8.7 vCPU-minutes."]}}